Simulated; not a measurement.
{"formula": "Ba12RhAu5", "space_group": "C2/m", "property": "relaxed structure and formation energy", "method": {"name": "r²SCAN+rVV10", "program": "dft", "known_error": "On layered crystals in our tests, it missed measured formation enthalpies by 0.08 eV per atom and volumes by 1.9% on average. Its competing phases and elements may have used any of our builds. Put on one zero, their energies agreed within 0.13 meV per atom in nine of ten, but about one magnetic run in fifty ended in another state."}, "notes": ["A learned potential took the relaxation's first steps, and DFT finished it. No distortion of lower symmetry was looked for, except any that an order of spins or orbitals brings, so the crystal may be unstable against one.", "The values with spin–orbit coupling rest on a further run, with no atom moved. All the others leave it out.", "The hull is built from a list of measured and predicted phases of these elements, in the same method. Most of those were relaxed by a learned potential and then loosely by DFT, which in a few left the potential's cell as it was.", "In our tests the cohesive energies of 22 transition metals missed by 0.4 eV per atom on average, and a compound carries its elements' errors in proportion.", "The states at the Fermi level are averaged over about 0.1 eV.", "A label such as Ba1 counts that element's sites, in the structure's order.", "The formation energy is relative to bcc Ba, fcc Rh and fcc Au.", "Our list of phases has no other structure of this formula, so none was compared."], "caution": "Some of these results are doubtful; see the notes after them.", "values": {"formation_energy_eV_per_atom": -0.465, "energy_above_hull_meV_per_atom": 22, "cohesive_energy_eV_per_atom": 3.33, "band_gap_eV": 0.0, "states_at_fermi_level_per_eV_per_atom": 0.76, "unenhanced_sommerfeld_coefficient_mJ_per_K2_per_mol_of_atoms": 1.79, "density_g_per_cm3": 5.33, "volume_Å3_per_atom": 47.35, "magnetic_order": "none", "list_of_orders": [{"order": "parallel spins", "energy_meV_per_magnetic_atom": -26}, {"order": "no moments", "energy_meV_per_magnetic_atom": 0}], "formation_energy_with_spin_orbit_eV_per_atom": -0.462, "band_gap_with_spin_orbit_eV": 0.0, "states_at_fermi_level_with_spin_orbit_per_eV_per_atom": 0.74, "dimensions_of_bonding": 2, "is_polar": false, "nearest_neighbours_Å": {"Ba–Rh": 3.05, "Ba–Au": 3.21}, "neighbours": {"Ba1 and Ba3": "3 Au at 3.21 to 3.25 Å", "Ba2 and Ba4": "1 Rh at 3.05 Å and 2 Au at 3.26 Å", "Rh": "6 Ba at 3.05 Å [octahedron]", "Au1, Au2 and Au3": "6 Ba at 3.21 to 3.26 Å [octahedron, angles 81 to 95°]"}, "lowest_mixture_of_other_formulas": [{"formula": "Ba3Au2", "space_group": "R-3", "share_of_atoms": 0.59, "formation_energy_eV_per_atom": -0.629, "structure_is_from": "the Materials Project"}, {"formula": "Ba6Rh", "space_group": "Pnma", "share_of_atoms": 0.243, "formation_energy_eV_per_atom": -0.14, "structure_is_from": "Alexandria"}, {"formula": "Ba5RhAu2", "space_group": "Pbam", "share_of_atoms": 0.167, "formation_energy_eV_per_atom": -0.487, "structure_is_by_analogy": true}], "energy_above_that_mixture_meV_per_atom": 22}, "structure": {"cell": {"a": 8.096, "b": 14.013, "c": 15.267, "beta": 100.18}, "sites": [["Ba", "4i", 0.1282, 0, 0.3841], ["Ba", "4i", 0.2754, 0, 0.8871], ["Ba", "8j", 0.1265, 0.3334, 0.379], ["Ba", "8j", 0.1943, 0.1567, 0.1128], ["Rh", "2a", 0, 0, 0], ["Au", "2d", 0, 0.5, 0.5], ["Au", "4g", 0, 0.3334, 0], ["Au", "4h", 0, 0.1685, 0.5]], "relaxed_in": "r²SCAN+rVV10", "before_relaxation": {"source": "a calculated one from the Alexandria database", "space_group": "C2/m", "cell": {"a": 8.252, "b": 14.309, "c": 15.302, "beta": 100.26}, "sites": [["Ba", "4i", 0.1276, 0, 0.3831], ["Ba", "4i", 0.2768, 0, 0.8865], ["Ba", "8j", 0.1266, 0.3334, 0.3795], ["Ba", "8j", 0.1941, 0.1569, 0.1135], ["Rh", "2a", 0, 0, 0], ["Au", "2d", 0, 0.5, 0.5], ["Au", "4g", 0, 0.3333, 0], ["Au", "4h", 0, 0.168, 0.5]]}}, "notes_on_the_results": {"notes": ["The strongest bonds, judged by their lengths, form layers, and the shortest contact between those is Ba–Ba at 4.80 Å.", "The relaxed crystal is itself among the listed phases, one from Alexandria.", "This is the lowest state found from two collinear starts. The list's distances and energies, per Rh, are from rougher runs with fewer k-points, on the structure relaxed from parallel spins. With the two compared states relaxed and with the full k-points, none of them keeps its moments."]}, "run_times": {"relaxation_and_ground_state": ["The learned potential PET-MAD, first guess at the structure, which DFT may not use (18 atoms): 20 s on 4 vCPUs (Intel Xeon).", "r²SCAN+rVV10 single point, 4 runs (18 atoms): from 27 s (45 k-points, light settings) to 5.5 min (45 k-points, spin-polarised, light settings) on 4 vCPUs, summing to 10 min.", "r²SCAN+rVV10 relaxation (18 atoms, 48 k-points, 5 steps): 2.6 min on 4 vCPUs (Intel Xeon Platinum 8488C).", "r²SCAN+rVV10 relaxation (18 atoms, 135 k-points, 2 steps): 40 s on 16 vCPUs (AMD EPYC).", "r²SCAN+rVV10 relaxation (18 atoms, 48 k-points, spin-polarised, 5 steps): 10 s on one H100 GPU.", "r²SCAN+rVV10 single point with band energies (18 atoms, 60 k-points, bands at 103 k-points): 4 s on one H100 GPU.", "r²SCAN+rVV10 single point with density of states (18 atoms, 24 k-points, 192-point k-mesh for the density of states): 75 s on 4 vCPUs (AMD EPYC).", "r²SCAN+rVV10+SOC single point with density of states (18 atoms, 24 k-points, 192-point k-mesh for the density of states): 2.1 min on 16 vCPUs (AMD EPYC).", "Together these used 1.7 vCPU-hours and 14 s of an H100."]}}